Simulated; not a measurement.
{"formula": "Mn2Pt6B", "space_group": "Fm-3m", "property": "relaxed structure and formation energy", "method": {"name": "r²SCAN", "program": "our DFT code", "known_error": "On magnetic metals in our tests, it missed measured formation enthalpies by 0.08 eV per atom and volumes by 2% on average. Its competing phases and elements may have used any of our builds. Put on one zero, their energies agreed within 0.13 meV per atom in nine of ten, but about one magnetic run in fifty ended in another state."}, "notes": ["A learned potential took the relaxation's first steps, and DFT finished it. No distortion of lower symmetry was looked for, except any that an order of spins or orbitals brings, so the crystal may be unstable against one.", "The values with spin–orbit coupling rest on a further run, with no atom moved and the spins started along c. All the others leave it out. In our tests on six compounds, our DFT code and VASP differed by 0.01 eV per atom on average in the coupling's effect on the formation energy.", "The hull is built from a list of measured and predicted phases of these elements, in the same method. Most of those were relaxed by a learned potential and then loosely by DFT, which in a few left the potential's cell as it was.", "In our tests the cohesive energies of 22 transition metals missed by 0.4 eV per atom on average, and a compound carries its elements' errors in proportion.", "The states at the Fermi level are averaged over about 0.1 eV.", "Our list of phases has no other structure of this formula, so none was compared.", "r²SCAN can give a metal moments that are too large, or that the real one lacks, and can choose the wrong order."], "caution": "Some of these results are doubtful; see the notes after them.", "values": {"formation_energy_eV_per_atom": -0.533, "energy_above_hull_meV_per_atom": 0, "cohesive_energy_eV_per_atom": 5.73, "band_gap_eV": 0.0, "states_at_fermi_level_per_eV_per_atom": 0.41, "unenhanced_sommerfeld_coefficient_mJ_per_K2_per_mol_of_atoms": 0.97, "density_g_per_cm3": 16.35, "volume_Å3_per_atom": 14.57, "magnetic_order": "ferromagnetic", "kind_of_order_is_decided_in_this_method": false, "net_moment_μB_per_formula_unit": 9.7, "formation_energy_with_spin_orbit_eV_per_atom": -0.5, "band_gap_with_spin_orbit_eV": 0.0, "states_at_fermi_level_with_spin_orbit_per_eV_per_atom": 0.38, "dimensions_of_bonding": 3, "is_polar": false, "nearest_neighbours_Å": {"Pt–B": 2.08, "Mn–Pt": 2.85}, "neighbours": {"Mn": "12 Pt at 2.85 Å [cuboctahedron]", "Pt": "1 B at 2.08 Å, 8 Pt (4 at 2.77 and 4 at 2.94 Å) and 4 Mn at 2.85 Å", "B": "6 Pt at 2.08 Å [BPt₆ octahedron]"}, "lowest_mixture_of_other_formulas": [{"formula": "Mn3Pt5", "space_group": "Cmmm", "share_of_atoms": 0.444, "formation_energy_eV_per_atom": -0.642, "structure_is_by_analogy": true}, {"formula": "Pt2B", "space_group": "Pnnm", "share_of_atoms": 0.333, "formation_energy_eV_per_atom": -0.285, "structure_is_by_analogy": true}, {"formula": "MnPt3", "space_group": "Pm-3m", "share_of_atoms": 0.222, "formation_energy_eV_per_atom": -0.515, "structure_is_from": "the Materials Project"}], "energy_above_that_mixture_meV_per_atom": -38}, "structure": {"cell": {"a": 8.064}, "sites": [["Mn", "8c", 0.25, 0.25, 0.25], ["Pt", "24e", 0.2574, 0, 0], ["B", "4a", 0, 0, 0]], "relaxed_in": "r²SCAN", "before_relaxation": {"source": "a calculated one from the Alexandria database", "space_group": "Fm-3m", "cell": {"a": 8.116}, "sites": [["Mn", "8c", 0.25, 0.25, 0.25], ["Pt", "24e", 0.2574, 0, 0], ["B", "4a", 0, 0, 0]]}}, "notes_on_the_results": {"notes": ["The formation energy is relative to antiferromagnetic δ-Mn (lower in r²SCAN than its usual form), fcc Pt and α-rhombohedral B.", "The relaxed crystal is itself among the listed phases, one from Alexandria.", "The magnetic order is undecided, since the lowest states are too close to rank with confidence."]}, "run_times": {"relaxation_and_ground_state": ["The learned potential PET-OMat, first guess at the structure, which DFT may not use (9 atoms): 12 s on 4 vCPUs (AMD EPYC).", "Our DFT code, r²SCAN single point, 7 runs (9 atoms, spin-polarised): from 7 s (4×4×4 k-mesh) to 18 s (864 k-points) on 4 vCPUs (AMD EPYC), summing to 82 s.", "Our DFT code, r²SCAN single point, 5 runs (18 atoms, spin-polarised): from 9 s (256 k-points, light settings) to 27 s (432 k-points) on 16 vCPUs (AMD EPYC), summing to 72 s.", "Our DFT code, r²SCAN relaxation, 2 runs (spin-polarised, 4 steps): 8 s (9 atoms, 7×7×7 k-mesh) and 43 s (18 atoms, 432 k-points) on 16 vCPUs (AMD EPYC).", "Our DFT code, r²SCAN single point with band energies (9 atoms, 864 k-points, bands at 72 k-points, spin-polarised): 11 s on 16 vCPUs (AMD EPYC).", "Our DFT code, r²SCAN single point with density of states (9 atoms, 5×5×5 k-mesh, 10×10×10 k-mesh for the density of states, spin-polarised): 20 s on 4 vCPUs (AMD EPYC).", "Our DFT code, r²SCAN+SOC single point with density of states (9 atoms, 5×5×5 k-mesh, 10×10×10 k-mesh for the density of states): 19 s on 16 vCPUs (AMD EPYC).", "Together these used 48 vCPU-minutes."]}}